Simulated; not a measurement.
{"formula": "Zn2TiON2", "space_group": "Cmc2_1", "property": "relaxed structure and formation energy", "method": {"name": "r²SCAN", "program": "dft", "known_error": "On compounds other than oxides and halides in our tests, it missed measured formation enthalpies by 0.06 eV per atom and volumes by 1.6% on average. Its competing phases and elements may have used one too. Put on one zero, their energies agreed within 0.13 meV per atom in nine of ten, but about one magnetic run in fifty ended in another state."}, "notes": ["A learned potential took the relaxation's first steps, and DFT finished it. No distortion of lower symmetry was looked for, except any that an order of spins or orbitals brings, so the crystal may be unstable against one.", "The hull is built from a list of measured and predicted phases of these elements, in the same method. Most of those were relaxed by a learned potential and then loosely by DFT, which in a few left the potential's cell as it was.", "In our tests the cohesive energies of 22 transition metals missed by 0.4 eV per atom on average, and a compound carries its elements' errors in proportion.", "Our list of phases has no other structure of this formula, so none was compared.", "The gap in r²SCAN is typically 20 to 30% too narrow, by our tests."], "values": {"formation_energy_eV_per_atom": -1.237, "energy_above_hull_meV_per_atom": 18, "cohesive_energy_eV_per_atom": 4.58, "band_gap_eV": 2.33, "gap_is_direct": true, "least_direct_gap_eV": 2.33, "density_g_per_cm3": 5.09, "volume_Å3_per_atom": 12.11, "magnetic_order": "none", "dimensions_of_bonding": 3, "is_polar": true, "nearest_neighbours_Å": {"Ti–N": 1.84, "Ti–O": 1.93, "Zn–N": 1.98}, "neighbours": {"Zn": "3 N (2 at 1.98 and 1 at 2.00 Å) and 1 O at 2.24 Å [ZnN₃O tetrahedron, angles 103 to 115°]", "Ti": "2 N at 1.84 Å and 2 O at 1.93 Å [TiN₂O₂ tetrahedron]", "O": "2 Ti at 1.93 Å (115° apart) and 2 Zn at 2.24 Å", "N": "1 Ti at 1.84 Å and 3 Zn (2 at 1.98 and 1 at 2.00 Å)"}, "shortest_distances_of_other_pairs_Å": {"Zn–Ti": 3.11, "Zn–Zn": 3.14, "Ti–Ti": 3.27}, "lowest_mixture_of_other_formulas": [{"formula": "ZnTiN2", "space_group": "Pna2_1", "share_of_atoms": 0.667, "formation_energy_eV_per_atom": -1.064, "structure_is_from": "the Materials Project"}, {"formula": "ZnO", "space_group": "P6_3mc", "share_of_atoms": 0.333, "formation_energy_eV_per_atom": -1.636, "structure_is_from": "the Materials Project"}], "energy_above_that_mixture_meV_per_atom": 18}, "structure": {"cell": {"a": 9.656, "b": 5.635, "c": 5.343}, "sites": [["Zn", "8b", 0.1786, 0.1464, 0], ["Ti", "4a", 0, 0.3331, 0.4812], ["O", "4a", 0, 0.3497, 0.8424], ["N", "8b", 0.1566, 0.1797, 0.3675]], "relaxed_in": "r²SCAN", "before_relaxation": {"source": "a calculated one, made by putting other elements into a structure from the Materials Project or the Crystallography Open Database and relaxing it with the learned potential PET-OMat", "space_group": "Cmc2_1", "cell": {"a": 9.795, "b": 5.731, "c": 5.392}, "sites": [["Zn", "8b", 0.1813, 0.1451, 0], ["Ti", "4a", 0, 0.3317, 0.4759], ["O", "4a", 0, 0.3583, 0.8339], ["N", "8b", 0.1567, 0.1769, 0.3665]]}}, "notes_on_the_results": {"notes": ["Through its 1 O and 3 N, Zn shares corners with 7 Zn (Zn–N/O–Zn 101 to 108°) and 5 Ti. Through its 2 O and 2 N, Ti shares corners with 10 Zn and 2 Ti (Ti–O–Ti 115°).", "The formation energy is relative to hcp Zn, ω-Ti (lower in r²SCAN than its usual form), O₂ molecules and N₂ molecules.", "No moments survive from a start with parallel spins.", "The band gap is direct, at the zone-boundary point k = (1, 0, 0). The valence bands are as high at a point near k = (1, 0.15, 0), to within 0.01 eV. Here k is in the reciprocal axes of the conventional cell."]}, "run_times": {"relaxation_and_ground_state": ["r²SCAN single point, 2 runs (12 atoms): 12 s (72 k-points, spin-polarised) and 18 s (256 k-points) on 4 vCPUs (AMD EPYC).", "r²SCAN relaxation (12 atoms, 72 k-points, 6 steps): 16 s on 4 vCPUs (AMD EPYC).", "r²SCAN single point with band energies, 2 runs (12 atoms, 72 k-points): 10 s (bands at 11 k-points) and 16 s (bands at 84 k-points) on 4 vCPUs (AMD EPYC).", "Together these used 4.8 vCPU-minutes."]}}